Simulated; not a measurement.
{"material": "amorphous Y₀.₉Hf₀.₁O₁.₅₅ on GaN", "family": "amorphous insulators on GaN and silicon carbide", "design": {"channel": "GaN", "host": "Y", "guest": "Hf", "share": 0.1, "nitrogen": 0}, "what": "one periodic stack of partly crystallised Y₀.₉Hf₀.₁O₁.₅₅ and GaN(0001), with two interfaces", "formula": "Ga120Hf4Y36H18N120O71", "method": "Quenched from the melt with the learned potential PET-MAD, and partly relaxed in r²SCAN with the channel's inner planes held. The barriers use this stack's line-up, HSE06 edges for the channel, and dielectric-dependent PBE0 edges for the vibrating glass. The channel is two mirrored halves, whose backs are capped with hydrogen and face each other across a gap.", "check_against_measurements": {"summary": "Barriers for holes were compared with 18 photoemission values from three groups, mostly of simple oxides on GaN. A change of insulator within one group's values was 0.63 eV off, against 1.03 eV for predicting no change, but among the metal oxides alone it was hardly better than predicting no change. Barriers for electrons failed the same check (1.6 eV off, no better than no change), and oxynitrides, the interface's own dipole and the other properties are unchecked.", "properties": {"barrier for holes": {"bar": "missed, with an error in a change of 0.63 eV, where 0.5 was allowed and predicting no change gives 1.03", "least_change_taken_as_resolved": "0.65 eV"}}, "failed": {"barrier for electrons": "an error in a change of 1.63 eV, against a bar of 0.50 and 1.60 for predicting no change"}}, "known_limit": "Against 12 measured cases on GaN and SiC, ten of this method's conduction edges were within about 0.8 eV, as often high as low. MgO's was about 3 eV too low, and that of an oxide of Al and Ti 1.5 eV too high. So a change in the barrier for electrons between insulators was no better than predicting none.", "caveats": ["By our own rule, a cell is partly crystallised if its cations' strongest Bragg peak is over half a perfect crystal's. Glassy ones have 0.15 to 0.4 of it, and some lie between.", "The hybrid's gaps of these glasses can miss those of real films by about 2 eV either way. Silica's is 9.9 eV against a measured 8.9 (Afanas'ev and Stesmans, 2000), and MgO's barriers on GaN are 2.3 eV for holes and 0.1 for electrons, against a measured 1.2 and 2.8 (Supardan and colleagues, 2019)."], "quench_ps": 13.8, "partly_crystallised": true, "strongest_bragg_peak_of_the_cations": 0.764, "barriers_ev": {"electrons": 2.116, "holes": 0.476}, "r2scan_gap_at_one_k_point_ev": 2.073, "largest_force_left_ev_angstrom": 0.11, "structure_from_learned_potential": {"lattice_angstrom": [[9.567, 5.524, 0.0], [-9.567, 5.524, 0.0], [0.0, 0.0, 45.321]], "sites_fractional": [["Ga", 0.0045, 0.5074, 0.6196], ["Ga", 0.1737, 0.8383, 0.6203], ["Ga", 0.9983, 1.0, 0.6101], ["Ga", 0.1644, 0.3375, 0.6196], ["Ga", 0.3355, 0.6723, 0.622], ["Ga", 0.3355, 0.1678, 0.6196], ["Ga", 0.5028, 0.5077, 0.621], ["Ga", 0.6673, 0.8323, 0.6216], ["Ga", 0.5055, 0.0068, 0.62], ["Ga", 0.6708, 0.3389, 0.6094], ["Ga", 0.8303, 0.6687, 0.621], ["Ga", 0.8376, 0.1732, 0.6182], ["N", 0.1712, 0.6721, 0.605], ["N", 0.3378, 0.0045, 0.6048], ["N", 0.1675, 0.1693, 0.6051], ["N", 0.334, 0.5033, 0.6061], ["N", 0.5038, 0.8379, 0.6063], ["N", 0.5013, 0.3386, 0.6053], ["N", 0.6682, 0.6695, 0.6048], ["N", 0.8315, 0.0012, 0.6044], ["N", 0.6697, 0.1706, 0.6035], ["N", 0.8367, 0.5077, 0.6043], ["N", 0.0012, 0.8328, 0.6055], ["N", 0.0018, 0.3395, 0.6041], ["Ga", 0.1684, 0.6675, 0.5624], ["Ga", 0.3339, 0.9999, 0.5621], ["Ga", 0.1687, 0.1692, 0.561], ["Ga", 0.3337, 0.5015, 0.5628], ["Ga", 0.4999, 0.833, 0.5629], ["Ga", 0.498, 0.3345, 0.5612], ["Ga", 0.6668, 0.6671, 0.5623], ["Ga", 0.8303, 0.9991, 0.5609], ["Ga", 0.6664, 0.1646, 0.5604], ["Ga", 0.8367, 0.5035, 0.5608], ["Ga", 0.0005, 0.8307, 0.5614], ["Ga", 0.0006, 0.3346, 0.5617], ["N", 0.0, 0.5, 0.5477], ["N", 0.1667, 0.8333, 0.5477], ["N", 0.0, 0.0, 0.5477], ["N", 0.1667, 0.3333, 0.5477], ["N", 0.3333, 0.6667, 0.5477], ["N", 0.3333, 0.1667, 0.5477], ["N", 0.5, 0.5, 0.5477], ["N", 0.6667, 0.8333, 0.5477], ["N", 0.5, 0.0, 0.5477], ["N", 0.6667, 0.3333, 0.5477], ["N", 0.8333, 0.6667, 0.5477], ["N", 0.8333, 0.1667, 0.5477], ["Ga", 0.0, 0.5, 0.5045], ["Ga", 0.1667, 0.8333, 0.5045], ["Ga", 0.0, 0.0, 0.5045], ["Ga", 0.1667, 0.3333, 0.5045], ["Ga", 0.3333, 0.6667, 0.5045], ["Ga", 0.3333, 0.1667, 0.5045], ["Ga", 0.5, 0.5, 0.5045], ["Ga", 0.6667, 0.8333, 0.5045], ["Ga", 0.5, 0.0, 0.5045], ["Ga", 0.6667, 0.3333, 0.5045], ["Ga", 0.8333, 0.6667, 0.5045], ["Ga", 0.8333, 0.1667, 0.5045], ["N", 0.1667, 0.6667, 0.4903], ["N", 0.3333, 1.0, 0.4903], ["N", 0.1667, 0.1667, 0.4903], ["N", 0.3333, 0.5, 0.4903], ["N", 0.5, 0.8333, 0.4903], ["N", 0.5, 0.3333, 0.4903], ["N", 0.6667, 0.6667, 0.4903], ["N", 0.8333, 1.0, 0.4903], ["N", 0.6667, 0.1667, 0.4903], ["N", 0.8333, 0.5, 0.4903], ["N", 0.0, 0.8333, 0.4903], ["N", 1.0, 0.3333, 0.4903], ["Ga", 0.1667, 0.6667, 0.4472], ["Ga", 0.3333, 1.0, 0.4472], ["Ga", 0.1667, 0.1667, 0.4472], ["Ga", 0.3333, 0.5, 0.4472], ["Ga", 0.5, 0.8333, 0.4472], ["Ga", 0.5, 0.3333, 0.4472], ["Ga", 0.6667, 0.6667, 0.4472], ["Ga", 0.8333, 1.0, 0.4472], ["Ga", 0.6667, 0.1667, 0.4472], ["Ga", 0.8333, 0.5, 0.4472], ["Ga", 0.0, 0.8333, 0.4472], ["Ga", 1.0, 0.3333, 0.4472], ["N", 0.0, 0.5, 0.433], ["N", 0.1667, 0.8333, 0.433], ["N", 0.0, 0.0, 0.433], ["N", 0.1667, 0.3333, 0.433], ["N", 0.3333, 0.6667, 0.433], ["N", 0.3333, 0.1667, 0.433], ["N", 0.5, 0.5, 0.433], ["N", 0.6667, 0.8333, 0.433], ["N", 0.5, 0.0, 0.433], ["N", 0.6667, 0.3333, 0.433], ["N", 0.8333, 0.6667, 0.433], ["N", 0.8333, 0.1667, 0.433], ["Ga", 0.0, 0.5, 0.3899], ["Ga", 0.1667, 0.8333, 0.3899], ["Ga", 0.0, 0.0, 0.3899], ["Ga", 0.1667, 0.3333, 0.3899], ["Ga", 0.3333, 0.6667, 0.3899], ["Ga", 0.3333, 0.1667, 0.3899], ["Ga", 0.5, 0.5, 0.3899], ["Ga", 0.6667, 0.8333, 0.3899], ["Ga", 0.5, 0.0, 0.3899], ["Ga", 0.6667, 0.3333, 0.3899], ["Ga", 0.8333, 0.6667, 0.3899], ["Ga", 0.8333, 0.1667, 0.3899], ["N", 0.1667, 0.6667, 0.3757], ["N", 0.3333, 1.0, 0.3757], ["N", 0.1667, 0.1667, 0.3757], ["N", 0.3333, 0.5, 0.3757], ["N", 0.5, 0.8333, 0.3757], ["N", 0.5, 0.3333, 0.3757], ["N", 0.6667, 0.6667, 0.3757], ["N", 0.8333, 1.0, 0.3757], ["N", 0.6667, 0.1667, 0.3757], ["N", 0.8333, 0.5, 0.3757], ["N", 0.0, 0.8333, 0.3757], ["N", 1.0, 0.3333, 0.3757], ["H", 0.3333, 1.0, 0.3532], ["H", 0.1667, 0.1667, 0.3532], ["H", 0.3333, 0.5, 0.3532], ["H", 0.5, 0.8333, 0.3532], ["H", 0.6667, 0.6667, 0.3532], ["H", 0.6667, 0.1667, 0.3532], ["H", 0.8333, 0.5, 0.3532], ["H", 0.0, 0.8333, 0.3532], ["H", 1.0, 0.3333, 0.3532], ["Ga", 0.9995, 0.5008, 0.0087], ["Ga", 0.1694, 0.8356, 0.9982], ["Ga", 0.993, 0.9934, 0.9991], ["Ga", 0.1641, 0.3344, 0.9987], ["Ga", 0.3365, 0.6718, 0.9995], ["Ga", 0.3382, 0.1681, 0.9972], ["Ga", 0.4943, 0.4969, 0.9994], ["Ga", 0.6615, 0.8268, 0.9996], ["Ga", 0.5035, 0.0073, 0.9992], ["Ga", 0.6796, 0.3344, 0.9995], ["Ga", 0.8265, 0.6635, 1.0], ["Ga", 0.825, 0.1559, 0.0013], ["N", 0.1675, 0.6686, 0.0142], ["N", 0.3323, 0.0007, 0.0136], ["N", 0.1652, 0.1654, 0.0117], ["N", 0.3288, 0.5, 0.0139], ["N", 0.5009, 0.8376, 0.0138], ["N", 0.5064, 0.3342, 0.0123], ["N", 0.6612, 0.6618, 0.0147], ["N", 0.8298, 0.9925, 0.015], ["N", 0.6675, 0.1666, 0.0158], ["N", 0.8349, 0.504, 0.0157], ["N", 0.9989, 0.8295, 0.0129], ["N", 0.9952, 0.3297, 0.0139], ["Ga", 0.1692, 0.6695, 0.058], ["Ga", 0.3336, 0.0007, 0.0566], ["Ga", 0.1669, 0.1661, 0.056], ["Ga", 0.333, 0.5002, 0.0569], ["Ga", 0.5011, 0.8349, 0.0568], ["Ga", 0.5007, 0.3332, 0.0562], ["Ga", 0.6657, 0.6662, 0.0573], ["Ga", 0.8328, 0.9982, 0.0575], ["Ga", 0.6663, 0.1663, 0.0579], ["Ga", 0.8311, 0.5003, 0.0587], ["Ga", 0.0003, 0.8329, 0.0565], ["Ga", 0.9996, 0.3308, 0.058], ["N", 0.0, 0.5, 0.0714], ["N", 0.1667, 0.8333, 0.0714], ["N", 0.0, 0.0, 0.0714], ["N", 0.1667, 0.3333, 0.0714], ["N", 0.3333, 0.6667, 0.0714], ["N", 0.3333, 0.1667, 0.0714], ["N", 0.5, 0.5, 0.0714], ["N", 0.6667, 0.8333, 0.0714], ["N", 0.5, 0.0, 0.0714], ["N", 0.6667, 0.3333, 0.0714], ["N", 0.8333, 0.6667, 0.0714], ["N", 0.8333, 0.1667, 0.0714], ["Ga", 0.0, 0.5, 0.1146], ["Ga", 0.1667, 0.8333, 0.1146], ["Ga", 0.0, 0.0, 0.1146], ["Ga", 0.1667, 0.3333, 0.1146], ["Ga", 0.3333, 0.6667, 0.1146], ["Ga", 0.3333, 0.1667, 0.1146], ["Ga", 0.5, 0.5, 0.1146], ["Ga", 0.6667, 0.8333, 0.1146], ["Ga", 0.5, 0.0, 0.1146], ["Ga", 0.6667, 0.3333, 0.1146], ["Ga", 0.8333, 0.6667, 0.1146], ["Ga", 0.8333, 0.1667, 0.1146], ["N", 0.1667, 0.6667, 0.1287], ["N", 0.3333, 1.0, 0.1287], ["N", 0.1667, 0.1667, 0.1287], ["N", 0.3333, 0.5, 0.1287], ["N", 0.5, 0.8333, 0.1287], ["N", 0.5, 0.3333, 0.1287], ["N", 0.6667, 0.6667, 0.1287], ["N", 0.8333, 1.0, 0.1287], ["N", 0.6667, 0.1667, 0.1287], ["N", 0.8333, 0.5, 0.1287], ["N", 0.0, 0.8333, 0.1287], ["N", 1.0, 0.3333, 0.1287], ["Ga", 0.1667, 0.6667, 0.1719], ["Ga", 0.3333, 1.0, 0.1719], ["Ga", 0.1667, 0.1667, 0.1719], ["Ga", 0.3333, 0.5, 0.1719], ["Ga", 0.5, 0.8333, 0.1719], ["Ga", 0.5, 0.3333, 0.1719], ["Ga", 0.6667, 0.6667, 0.1719], ["Ga", 0.8333, 1.0, 0.1719], ["Ga", 0.6667, 0.1667, 0.1719], ["Ga", 0.8333, 0.5, 0.1719], ["Ga", 0.0, 0.8333, 0.1719], ["Ga", 1.0, 0.3333, 0.1719], ["N", 0.0, 0.5, 0.186], ["N", 0.1667, 0.8333, 0.186], ["N", 0.0, 0.0, 0.186], ["N", 0.1667, 0.3333, 0.186], ["N", 0.3333, 0.6667, 0.186], ["N", 0.3333, 0.1667, 0.186], ["N", 0.5, 0.5, 0.186], ["N", 0.6667, 0.8333, 0.186], ["N", 0.5, 0.0, 0.186], ["N", 0.6667, 0.3333, 0.186], ["N", 0.8333, 0.6667, 0.186], ["N", 0.8333, 0.1667, 0.186], ["Ga", 0.0, 0.5, 0.2292], ["Ga", 0.1667, 0.8333, 0.2292], ["Ga", 0.0, 0.0, 0.2292], ["Ga", 0.1667, 0.3333, 0.2292], ["Ga", 0.3333, 0.6667, 0.2292], ["Ga", 0.3333, 0.1667, 0.2292], ["Ga", 0.5, 0.5, 0.2292], ["Ga", 0.6667, 0.8333, 0.2292], ["Ga", 0.5, 0.0, 0.2292], ["Ga", 0.6667, 0.3333, 0.2292], ["Ga", 0.8333, 0.6667, 0.2292], ["Ga", 0.8333, 0.1667, 0.2292], ["N", 0.1667, 0.6667, 0.2433], ["N", 0.3333, 1.0, 0.2433], ["N", 0.1667, 0.1667, 0.2433], ["N", 0.3333, 0.5, 0.2433], ["N", 0.5, 0.8333, 0.2433], ["N", 0.5, 0.3333, 0.2433], ["N", 0.6667, 0.6667, 0.2433], ["N", 0.8333, 1.0, 0.2433], ["N", 0.6667, 0.1667, 0.2433], ["N", 0.8333, 0.5, 0.2433], ["N", 0.0, 0.8333, 0.2433], ["N", 1.0, 0.3333, 0.2433], ["H", 0.3333, 1.0, 0.2659], ["H", 0.1667, 0.1667, 0.2659], ["H", 0.3333, 0.5, 0.2659], ["H", 0.5, 0.8333, 0.2659], ["H", 0.6667, 0.6667, 0.2659], ["H", 0.6667, 0.1667, 0.2659], ["H", 0.8333, 0.5, 0.2659], ["H", 0.0, 0.8333, 0.2659], ["H", 1.0, 0.3333, 0.2659], ["Y", 0.0492, 0.2377, 0.8696], ["Y", 0.6546, 0.6497, 0.8169], ["O", 0.7272, 0.2475, 0.7107], ["O", 0.9704, 0.6679, 0.892], ["O", 0.8613, 0.1774, 0.8412], ["O", 0.151, 0.4387, 0.7201], ["O", 0.4709, 0.4766, 0.7891], ["O", 0.3385, 0.6807, 0.6627], ["Y", 0.4445, 0.3827, 0.7452], ["O", 0.9578, 0.503, 0.843], ["O", 0.2206, 0.6744, 0.8212], ["Y", 0.7795, 0.4827, 0.8692], ["O", 0.3307, 0.2194, 0.8363], ["Y", 0.2426, 0.9864, 0.7453], ["O", 0.5442, 0.9434, 0.8421], ["O", 0.7427, 0.8494, 0.8438], ["Y", 0.552, 0.7909, 0.8737], ["O", 0.2091, 0.4324, 0.8511], ["O", 0.5806, 0.9295, 0.7793], ["O", 0.0734, 0.9526, 0.7139], ["O", 0.473, 0.5059, 0.9592], ["Y", 0.373, 0.8843, 0.9315], ["Y", 0.9258, 0.8521, 0.867], ["Y", 0.5141, 0.2893, 0.8097], ["O", 0.7611, 0.302, 0.9006], ["O", 0.2524, 0.1921, 0.7671], ["O", 0.5141, 0.0472, 0.9598], ["Y", 0.0806, 0.2378, 0.7505], ["O", 0.183, 0.8488, 0.6602], ["O", 0.97, 0.5204, 0.7158], ["Hf", 0.7907, 0.9693, 0.9332], ["O", 0.802, 0.641, 0.9595], ["O", 0.5953, 0.4609, 0.8439], ["O", 0.7883, 0.7981, 0.9089], ["O", 0.2756, 0.2901, 0.7125], ["O", 0.069, 0.8604, 0.7775], ["O", 0.2059, 0.7823, 0.7234], ["O", 0.2554, 0.2622, 0.895], ["Y", 0.9096, 0.3142, 0.9339], ["Y", 0.0307, 0.6988, 0.8127], ["Y", 0.1436, 0.5999, 0.8706], ["O", 0.3586, 0.6805, 0.7689], ["O", 0.7267, 0.8326, 0.7178], ["Y", 0.0109, 0.7029, 0.69], ["O", 0.1006, 0.9675, 0.9046], ["Hf", 0.674, 0.6516, 0.692], ["O", 0.7974, 0.1875, 0.7744], ["O", 0.6886, 0.83, 0.6614], ["O", 0.6213, 0.4546, 0.9086], ["O", 0.9541, 0.1399, 0.7092], ["Y", 0.1422, 0.1335, 0.6844], ["Y", 0.5965, 0.1103, 0.7523], ["O", 0.3486, 0.1864, 0.9566], ["Y", 0.3205, 0.4931, 0.6874], ["Y", 0.9899, 0.7836, 0.9327], ["O", 0.4912, 0.5965, 0.7217], ["Y", 0.2972, 0.5321, 0.9306], ["O", 0.8238, 0.667, 0.6613], ["O", 0.7054, 0.7803, 0.7765], ["O", 0.4869, 0.6006, 0.9028], ["O", 0.8324, 0.669, 0.7214], ["Y", 0.3975, 0.8739, 0.8075], ["O", 0.1696, 0.902, 0.8386], ["O", 0.6064, 0.437, 0.7069], ["Hf", 0.5524, 0.7746, 0.7492], ["O", 0.3395, 0.1807, 0.6593], ["Y", 0.2974, 0.5218, 0.8073], ["O", 0.5272, 0.0379, 0.66], ["Y", 0.9598, 0.3469, 0.6894], ["O", 0.5937, 0.3162, 0.7638], ["O", 0.145, 0.3404, 0.9581], ["O", 0.4209, 0.0826, 0.7158], ["Y", 0.7328, 0.0073, 0.6908], ["O", 0.8161, 0.1227, 0.9617], ["Y", 0.1335, 0.5812, 0.7499], ["O", 0.964, 0.0479, 0.7803], ["O", 0.6781, 0.2771, 0.8336], ["O", 0.6505, 0.9701, 0.9051], ["O", 0.3995, 0.0455, 0.7839], ["O", 0.9349, 0.5334, 0.7773], ["Y", 0.2675, 0.0698, 0.8729], ["O", 0.7462, 0.3437, 0.9618], ["Y", 0.7749, 0.0044, 0.8066], ["Y", 0.154, 0.1554, 0.9359], ["O", 0.1488, 0.3247, 0.6599], ["O", 0.993, 0.5179, 0.6588], ["O", 0.3349, 0.7329, 0.8961], ["O", 0.8344, 0.1723, 0.6574], ["O", 0.4501, 0.0834, 0.897], ["Y", 0.147, 0.0579, 0.8072], ["O", 0.8531, 0.6811, 0.8353], ["O", 0.0455, 0.0607, 0.8483], ["O", 0.6582, 0.8043, 0.959], ["O", 0.177, 0.8333, 0.9574], ["O", 0.0924, 0.4456, 0.9058], ["Y", 0.6629, 0.1304, 0.8688], ["O", 0.3355, 0.6971, 0.9596], ["O", 0.9501, 0.1427, 0.912], ["O", 0.541, 0.9137, 0.7205], ["O", 0.4712, 0.6287, 0.8395], ["Hf", 0.6374, 0.615, 0.9327], ["Y", 0.8999, 0.8647, 0.748], ["Y", 0.8916, 0.346, 0.8077], ["O", 0.1018, 0.397, 0.7825], ["Y", 0.5399, 0.2325, 0.6846], ["O", 0.5121, 0.5281, 0.661], ["Y", 0.781, 0.4578, 0.7382], ["Y", 0.4135, 0.4322, 0.8677], ["O", 0.9723, 0.9713, 0.9581], ["Y", 0.3641, 0.8684, 0.6882], ["Y", 0.5606, 0.2484, 0.9324]]}, "structure_after_r2scan": {"lattice_angstrom": [[9.567, 5.524, 0.0], [-9.567, 5.524, 0.0], [0.0, 0.0, 45.321]], "sites_fractional": [["Ga", 0.0036, 0.5047, 0.62], ["Ga", 0.173, 0.8359, 0.6207], ["Ga", 0.9979, 0.9986, 0.6102], ["Ga", 0.1635, 0.3346, 0.62], ["Ga", 0.3344, 0.6691, 0.6224], ["Ga", 0.3355, 0.1656, 0.62], ["Ga", 0.5028, 0.5058, 0.6212], ["Ga", 0.6669, 0.8301, 0.6219], ["Ga", 0.5047, 0.0037, 0.6203], ["Ga", 0.6708, 0.3376, 0.6098], ["Ga", 0.8302, 0.6673, 0.6212], ["Ga", 0.8366, 0.1709, 0.6185], ["N", 0.1706, 0.6698, 0.6052], ["N", 0.3373, 0.0021, 0.6049], ["N", 0.1677, 0.1676, 0.6051], ["N", 0.3336, 0.5009, 0.6063], ["N", 0.5029, 0.835, 0.6065], ["N", 0.501, 0.3368, 0.6053], ["N", 0.668, 0.6679, 0.6049], ["N", 0.8308, 0.9994, 0.6044], ["N", 0.6687, 0.1689, 0.6037], ["N", 0.8366, 0.5063, 0.6043], ["N", 0.0012, 0.8317, 0.6056], ["N", 0.0013, 0.3372, 0.6043], ["Ga", 0.1684, 0.6672, 0.5627], ["Ga", 0.3339, 0.9997, 0.5624], ["Ga", 0.1687, 0.1692, 0.5613], ["Ga", 0.3335, 0.5013, 0.5631], ["Ga", 0.4997, 0.8327, 0.5632], ["Ga", 0.4981, 0.3345, 0.5615], ["Ga", 0.6667, 0.667, 0.5625], ["Ga", 0.8301, 0.9991, 0.5612], ["Ga", 0.6662, 0.1644, 0.5608], ["Ga", 0.8366, 0.5033, 0.5611], ["Ga", 0.0005, 0.8304, 0.5616], ["Ga", 0.0007, 0.3346, 0.562], ["N", 0.0, 0.5, 0.5477], ["N", 0.1667, 0.8333, 0.5477], ["N", 0.0, 0.0, 0.5477], ["N", 0.1667, 0.3333, 0.5477], ["N", 0.3333, 0.6667, 0.5477], ["N", 0.3333, 0.1667, 0.5477], ["N", 0.5, 0.5, 0.5477], ["N", 0.6667, 0.8333, 0.5477], ["N", 0.5, 0.0, 0.5477], ["N", 0.6667, 0.3333, 0.5477], ["N", 0.8333, 0.6667, 0.5477], ["N", 0.8333, 0.1667, 0.5477], ["Ga", 0.0, 0.5, 0.5045], ["Ga", 0.1667, 0.8333, 0.5045], ["Ga", 0.0, 0.0, 0.5045], ["Ga", 0.1667, 0.3333, 0.5045], ["Ga", 0.3333, 0.6667, 0.5045], ["Ga", 0.3333, 0.1667, 0.5045], ["Ga", 0.5, 0.5, 0.5045], ["Ga", 0.6667, 0.8333, 0.5045], ["Ga", 0.5, 0.0, 0.5045], ["Ga", 0.6667, 0.3333, 0.5045], ["Ga", 0.8333, 0.6667, 0.5045], ["Ga", 0.8333, 0.1667, 0.5045], ["N", 0.1667, 0.6667, 0.4903], ["N", 0.3333, 1.0, 0.4903], ["N", 0.1667, 0.1667, 0.4903], ["N", 0.3333, 0.5, 0.4903], ["N", 0.5, 0.8333, 0.4903], ["N", 0.5, 0.3333, 0.4903], ["N", 0.6667, 0.6667, 0.4903], ["N", 0.8333, 1.0, 0.4903], ["N", 0.6667, 0.1667, 0.4903], ["N", 0.8333, 0.5, 0.4903], ["N", 0.0, 0.8333, 0.4903], ["N", 1.0, 0.3333, 0.4903], ["Ga", 0.1667, 0.6667, 0.4472], ["Ga", 0.3333, 1.0, 0.4472], ["Ga", 0.1667, 0.1667, 0.4472], ["Ga", 0.3333, 0.5, 0.4472], ["Ga", 0.5, 0.8333, 0.4472], ["Ga", 0.5, 0.3333, 0.4472], ["Ga", 0.6667, 0.6667, 0.4472], ["Ga", 0.8333, 1.0, 0.4472], ["Ga", 0.6667, 0.1667, 0.4472], ["Ga", 0.8333, 0.5, 0.4472], ["Ga", 0.0, 0.8333, 0.4472], ["Ga", 1.0, 0.3333, 0.4472], ["N", 0.0, 0.5, 0.433], ["N", 0.1667, 0.8333, 0.433], ["N", 0.0, 0.0, 0.433], ["N", 0.1667, 0.3333, 0.433], ["N", 0.3333, 0.6667, 0.433], ["N", 0.3333, 0.1667, 0.433], ["N", 0.5, 0.5, 0.433], ["N", 0.6667, 0.8333, 0.433], ["N", 0.5, 0.0, 0.433], ["N", 0.6667, 0.3333, 0.433], ["N", 0.8333, 0.6667, 0.433], ["N", 0.8333, 0.1667, 0.433], ["Ga", 0.0, 0.5, 0.3899], ["Ga", 0.1667, 0.8333, 0.3899], ["Ga", 0.0, 0.0, 0.3899], ["Ga", 0.1667, 0.3333, 0.3899], ["Ga", 0.3333, 0.6667, 0.3899], ["Ga", 0.3333, 0.1667, 0.3899], ["Ga", 0.5, 0.5, 0.3899], ["Ga", 0.6667, 0.8333, 0.3899], ["Ga", 0.5, 0.0, 0.3899], ["Ga", 0.6667, 0.3333, 0.3899], ["Ga", 0.8333, 0.6667, 0.3899], ["Ga", 0.8333, 0.1667, 0.3899], ["N", 0.1667, 0.6667, 0.3757], ["N", 0.3333, 1.0, 0.3757], ["N", 0.1667, 0.1667, 0.3757], ["N", 0.3333, 0.5, 0.3757], ["N", 0.5, 0.8333, 0.3757], ["N", 0.5, 0.3333, 0.3757], ["N", 0.6667, 0.6667, 0.3757], ["N", 0.8333, 1.0, 0.3757], ["N", 0.6667, 0.1667, 0.3757], ["N", 0.8333, 0.5, 0.3757], ["N", 0.0, 0.8333, 0.3757], ["N", 1.0, 0.3333, 0.3757], ["H", 0.3333, 1.0, 0.3532], ["H", 0.1667, 0.1667, 0.3532], ["H", 0.3333, 0.5, 0.3532], ["H", 0.5, 0.8333, 0.3532], ["H", 0.6667, 0.6667, 0.3532], ["H", 0.6667, 0.1667, 0.3532], ["H", 0.8333, 0.5, 0.3532], ["H", 0.0, 0.8333, 0.3532], ["H", 1.0, 0.3333, 0.3532], ["Ga", 0.9988, 0.4998, 0.0083], ["Ga", 0.1688, 0.8343, 0.9984], ["Ga", 0.9927, 0.9922, 0.9992], ["Ga", 0.1639, 0.3332, 0.9987], ["Ga", 0.3357, 0.6701, 0.9994], ["Ga", 0.3377, 0.167, 0.9972], ["Ga", 0.4946, 0.4966, 0.9995], ["Ga", 0.6615, 0.8262, 0.9995], ["Ga", 0.5028, 0.0058, 0.9993], ["Ga", 0.6794, 0.3334, 0.9995], ["Ga", 0.826, 0.6626, 0.0001], ["Ga", 0.8247, 0.1549, 0.0011], ["N", 0.1674, 0.6674, 0.0144], ["N", 0.332, 0.0001, 0.0137], ["N", 0.165, 0.1643, 0.0119], ["N", 0.3289, 0.4991, 0.014], ["N", 0.5005, 0.8363, 0.0138], ["N", 0.5061, 0.3334, 0.0124], ["N", 0.6611, 0.6616, 0.0148], ["N", 0.8296, 0.9918, 0.015], ["N", 0.6674, 0.1656, 0.0158], ["N", 0.8342, 0.503, 0.0158], ["N", 0.9984, 0.8285, 0.0132], ["N", 0.9948, 0.3286, 0.0139], ["Ga", 0.1692, 0.6694, 0.0578], ["Ga", 0.3336, 0.0007, 0.0565], ["Ga", 0.1669, 0.1659, 0.0559], ["Ga", 0.333, 0.5001, 0.0568], ["Ga", 0.501, 0.8347, 0.0567], ["Ga", 0.5006, 0.3331, 0.056], ["Ga", 0.6656, 0.6662, 0.0572], ["Ga", 0.8327, 0.998, 0.0573], ["Ga", 0.6661, 0.1662, 0.0577], ["Ga", 0.8312, 0.5004, 0.0585], ["Ga", 0.0, 0.8328, 0.0565], ["Ga", 0.9995, 0.3305, 0.0578], ["N", 0.0, 0.5, 0.0714], ["N", 0.1667, 0.8333, 0.0714], ["N", 0.0, 0.0, 0.0714], ["N", 0.1667, 0.3333, 0.0714], ["N", 0.3333, 0.6667, 0.0714], ["N", 0.3333, 0.1667, 0.0714], ["N", 0.5, 0.5, 0.0714], ["N", 0.6667, 0.8333, 0.0714], ["N", 0.5, 0.0, 0.0714], ["N", 0.6667, 0.3333, 0.0714], ["N", 0.8333, 0.6667, 0.0714], ["N", 0.8333, 0.1667, 0.0714], ["Ga", 0.0, 0.5, 0.1146], ["Ga", 0.1667, 0.8333, 0.1146], ["Ga", 0.0, 0.0, 0.1146], ["Ga", 0.1667, 0.3333, 0.1146], ["Ga", 0.3333, 0.6667, 0.1146], ["Ga", 0.3333, 0.1667, 0.1146], ["Ga", 0.5, 0.5, 0.1146], ["Ga", 0.6667, 0.8333, 0.1146], ["Ga", 0.5, 0.0, 0.1146], ["Ga", 0.6667, 0.3333, 0.1146], ["Ga", 0.8333, 0.6667, 0.1146], ["Ga", 0.8333, 0.1667, 0.1146], ["N", 0.1667, 0.6667, 0.1287], ["N", 0.3333, 1.0, 0.1287], ["N", 0.1667, 0.1667, 0.1287], ["N", 0.3333, 0.5, 0.1287], ["N", 0.5, 0.8333, 0.1287], ["N", 0.5, 0.3333, 0.1287], ["N", 0.6667, 0.6667, 0.1287], ["N", 0.8333, 1.0, 0.1287], ["N", 0.6667, 0.1667, 0.1287], ["N", 0.8333, 0.5, 0.1287], ["N", 0.0, 0.8333, 0.1287], ["N", 1.0, 0.3333, 0.1287], ["Ga", 0.1667, 0.6667, 0.1719], ["Ga", 0.3333, 1.0, 0.1719], ["Ga", 0.1667, 0.1667, 0.1719], ["Ga", 0.3333, 0.5, 0.1719], ["Ga", 0.5, 0.8333, 0.1719], ["Ga", 0.5, 0.3333, 0.1719], ["Ga", 0.6667, 0.6667, 0.1719], ["Ga", 0.8333, 1.0, 0.1719], ["Ga", 0.6667, 0.1667, 0.1719], ["Ga", 0.8333, 0.5, 0.1719], ["Ga", 0.0, 0.8333, 0.1719], ["Ga", 1.0, 0.3333, 0.1719], ["N", 0.0, 0.5, 0.186], ["N", 0.1667, 0.8333, 0.186], ["N", 0.0, 0.0, 0.186], ["N", 0.1667, 0.3333, 0.186], ["N", 0.3333, 0.6667, 0.186], ["N", 0.3333, 0.1667, 0.186], ["N", 0.5, 0.5, 0.186], ["N", 0.6667, 0.8333, 0.186], ["N", 0.5, 0.0, 0.186], ["N", 0.6667, 0.3333, 0.186], ["N", 0.8333, 0.6667, 0.186], ["N", 0.8333, 0.1667, 0.186], ["Ga", 0.0, 0.5, 0.2292], ["Ga", 0.1667, 0.8333, 0.2292], ["Ga", 0.0, 0.0, 0.2292], ["Ga", 0.1667, 0.3333, 0.2292], ["Ga", 0.3333, 0.6667, 0.2292], ["Ga", 0.3333, 0.1667, 0.2292], ["Ga", 0.5, 0.5, 0.2292], ["Ga", 0.6667, 0.8333, 0.2292], ["Ga", 0.5, 0.0, 0.2292], ["Ga", 0.6667, 0.3333, 0.2292], ["Ga", 0.8333, 0.6667, 0.2292], ["Ga", 0.8333, 0.1667, 0.2292], ["N", 0.1667, 0.6667, 0.2433], ["N", 0.3333, 1.0, 0.2433], ["N", 0.1667, 0.1667, 0.2433], ["N", 0.3333, 0.5, 0.2433], ["N", 0.5, 0.8333, 0.2433], ["N", 0.5, 0.3333, 0.2433], ["N", 0.6667, 0.6667, 0.2433], ["N", 0.8333, 1.0, 0.2433], ["N", 0.6667, 0.1667, 0.2433], ["N", 0.8333, 0.5, 0.2433], ["N", 0.0, 0.8333, 0.2433], ["N", 1.0, 0.3333, 0.2433], ["H", 0.3333, 1.0, 0.2659], ["H", 0.1667, 0.1667, 0.2659], ["H", 0.3333, 0.5, 0.2659], ["H", 0.5, 0.8333, 0.2659], ["H", 0.6667, 0.6667, 0.2659], ["H", 0.6667, 0.1667, 0.2659], ["H", 0.8333, 0.5, 0.2659], ["H", 0.0, 0.8333, 0.2659], ["H", 1.0, 0.3333, 0.2659], ["Y", 0.0449, 0.2307, 0.8695], ["Y", 0.6508, 0.6426, 0.8172], ["O", 0.7241, 0.2354, 0.7109], ["O", 0.9681, 0.6608, 0.8925], ["O", 0.8568, 0.1696, 0.8413], ["O", 0.1508, 0.4322, 0.7202], ["O", 0.4679, 0.4666, 0.7892], ["O", 0.3353, 0.6728, 0.663], ["Y", 0.4428, 0.373, 0.7454], ["O", 0.9541, 0.4957, 0.8432], ["O", 0.215, 0.6648, 0.8206], ["Y", 0.776, 0.4753, 0.8694], ["O", 0.3282, 0.2105, 0.8363], ["Y", 0.2403, 0.9777, 0.7457], ["O", 0.5357, 0.9352, 0.8426], ["O", 0.7388, 0.8423, 0.8441], ["Y", 0.5465, 0.7843, 0.8735], ["O", 0.2054, 0.4247, 0.851], ["O", 0.5803, 0.9201, 0.7794], ["O", 0.0723, 0.9473, 0.7145], ["O", 0.4731, 0.5043, 0.9594], ["Y", 0.3701, 0.8796, 0.9313], ["Y", 0.9243, 0.8461, 0.8668], ["Y", 0.5124, 0.2831, 0.8099], ["O", 0.7571, 0.2942, 0.9007], ["O", 0.2514, 0.1838, 0.7675], ["O", 0.5109, 0.0425, 0.9599], ["Y", 0.0805, 0.2289, 0.7503], ["O", 0.1805, 0.8434, 0.6606], ["O", 0.9676, 0.5106, 0.7161], ["Hf", 0.7882, 0.9649, 0.9329], ["O", 0.8008, 0.6394, 0.9599], ["O", 0.5907, 0.4538, 0.8443], ["O", 0.7895, 0.7945, 0.9095], ["O", 0.2715, 0.2811, 0.713], ["O", 0.0669, 0.8524, 0.7778], ["O", 0.2035, 0.7737, 0.7236], ["O", 0.252, 0.255, 0.8948], ["Y", 0.9077, 0.3092, 0.9334], ["Y", 0.0259, 0.6905, 0.8129], ["Y", 0.1398, 0.5938, 0.8707], ["O", 0.3578, 0.6716, 0.7689], ["O", 0.725, 0.8253, 0.718], ["Y", 0.0091, 0.6935, 0.6904], ["O", 0.0983, 0.9634, 0.9048], ["Hf", 0.6733, 0.6449, 0.6923], ["O", 0.7929, 0.1783, 0.7752], ["O", 0.6881, 0.826, 0.6615], ["O", 0.6215, 0.4502, 0.9092], ["O", 0.9532, 0.1328, 0.709], ["Y", 0.1406, 0.1251, 0.6845], ["Y", 0.594, 0.101, 0.7526], ["O", 0.347, 0.1839, 0.9568], ["Y", 0.3189, 0.4849, 0.6877], ["Y", 0.9877, 0.7796, 0.9326], ["O", 0.49, 0.5872, 0.7217], ["Y", 0.2953, 0.5281, 0.9303], ["O", 0.8252, 0.665, 0.6615], ["O", 0.7037, 0.771, 0.7765], ["O", 0.4847, 0.5945, 0.9026], ["O", 0.8307, 0.6604, 0.7215], ["Y", 0.3957, 0.8608, 0.8067], ["O", 0.1569, 0.8911, 0.8399], ["O", 0.6044, 0.4281, 0.7069], ["Hf", 0.5518, 0.7663, 0.7491], ["O", 0.3392, 0.1752, 0.6596], ["Y", 0.2933, 0.5121, 0.807], ["O", 0.5251, 0.0301, 0.6603], ["Y", 0.9587, 0.3388, 0.6897], ["O", 0.5911, 0.3062, 0.7639], ["O", 0.1437, 0.3376, 0.9583], ["O", 0.4186, 0.0748, 0.7162], ["Y", 0.7313, 0.0021, 0.6913], ["O", 0.8146, 0.1188, 0.9617], ["Y", 0.1307, 0.5725, 0.7503], ["O", 0.9627, 0.0403, 0.7802], ["O", 0.6764, 0.2724, 0.834], ["O", 0.6454, 0.9628, 0.9053], ["O", 0.3957, 0.0332, 0.784], ["O", 0.9315, 0.525, 0.7774], ["Y", 0.2646, 0.0626, 0.873], ["O", 0.7463, 0.3411, 0.9619], ["Y", 0.7748, 0.9973, 0.8066], ["Y", 0.1516, 0.1513, 0.9356], ["O", 0.147, 0.3175, 0.6601], ["O", 0.9889, 0.5099, 0.6591], ["O", 0.3313, 0.7253, 0.8965], ["O", 0.8315, 0.1667, 0.6576], ["O", 0.4465, 0.0774, 0.8975], ["Y", 0.1444, 0.0492, 0.8074], ["O", 0.8484, 0.6723, 0.8357], ["O", 0.0415, 0.0549, 0.848], ["O", 0.6571, 0.8019, 0.9592], ["O", 0.1739, 0.8291, 0.9577], ["O", 0.0908, 0.4403, 0.9058], ["Y", 0.659, 0.1234, 0.8686], ["O", 0.3325, 0.6922, 0.9596], ["O", 0.9483, 0.1383, 0.9122], ["O", 0.5382, 0.9049, 0.7207], ["O", 0.4665, 0.6228, 0.8391], ["Hf", 0.6364, 0.611, 0.9324], ["Y", 0.8983, 0.8567, 0.7481], ["Y", 0.8891, 0.3388, 0.808], ["O", 0.098, 0.3872, 0.7823], ["Y", 0.5384, 0.2231, 0.6849], ["O", 0.5114, 0.5227, 0.6612], ["Y", 0.7787, 0.4481, 0.7383], ["Y", 0.4086, 0.4255, 0.8674], ["O", 0.9712, 0.9685, 0.9584], ["Y", 0.3615, 0.8612, 0.6885], ["Y", 0.5596, 0.2432, 0.9323]]}, "definitions": "The barrier for holes is the channel's valence edge less the insulator's, and that for electrons is the insulator's conduction edge less the channel's. By our own rule, the glass's valence edge passes over one filled level for every 20 anions, which in oxides usually puts it 0.2 to 0.7 eV under the highest, and with nitrogen can put it further. Its conduction edge passes over up to as many empty levels that are spread over fewer than ten atoms.", "run_times": ["r²SCAN and HSE06 on the channel's crystal (4 atoms): 11 s on 16 vCPUs (Intel Xeon).", "melt, quench and vibrations of the glass with PET-MAD, 6 runs (102 atoms): 1,525 to 1,653 s each on 4 vCPUs (AMD EPYC).", "r²SCAN relaxation of the glass in the DFT code, 6 runs (102 atoms): 103 to 610 s each on 16 vCPUs (AMD EPYC, Intel Xeon).", "levels of the glass in the DFT code, once with HSE06 and twice with dielectric-dependent PBE0, 6 runs (102 atoms): 237 to 523 s each on 16 vCPUs (AMD EPYC).", "melt and quench of the insulator on the channel with PET-MAD, 10 runs (279 atoms): 675 to 1,800 s each on 16 vCPUs (AMD EPYC, Intel Xeon).", "r²SCAN relaxation of the stack in the DFT code, 10 runs (369 atoms): 361 to 795 s each on 16 vCPUs (AMD EPYC, Intel Xeon)."]}